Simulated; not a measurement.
{"formula": "Tl3Bi2NpSe6", "space_group": "C2/m", "property": "orbital make-up of the electronic states", "method": {"name": "r²SCAN+rVV10, with Löwdin's projections of the states", "program": "our DFT code", "known_error": "In our tests on 61 crystals, our DFT code and VASP agreed within 0.05 eV on a centre and 1 point on a share nine times in ten, but another choice of orbitals often changes a share by 10 to 60% of itself, and typically moves a centre by 0.1 eV, or by 0.3 for an early metal's d and 0.7 for a metal's p."}, "notes": ["Our DFT code projects the states on free atoms' orbitals, made orthogonal by Löwdin's method, and our own script averages over energy, so counts and shares are approximate.", "A shell's centre is the mean energy of the middle 80% of its filled states, over all its element's atoms, and its marks are the means around their 10% and 90% points. Its count includes its share of the bonds, so a formally empty shell has one too.", "Energies are from the valence-band top, and states are counted down to −12 eV, or −17 for Tl 6s, Tl 6p, Bi 6s, Bi 6p, Np 6d and Se 4p. A shell may have gaps between its marks, so its centre is a mean and needn't be a level. Weight in a distant band can pull a mark far out, and the centre too.", "In reality the 5f states of Np are much changed by spin–orbit coupling and by correlation, which are left out, so their figures are only a rough guide.", "The shares of the highest filled and the lowest empty state are means over any states that are degenerate with them. Those within 0.3 eV can differ, since a flatter band nearby can outweigh that state.", "The rest of the states lies in shells that aren't named, such as most elements' outer s, or in no orbital, as between the atoms. Most metals' empty p shells aren't projected on, so their neighbours' counts and shares take in part of that weight.", "The d shell of Np is wide enough to take in part of the neighbours' states, so its weight in the filled states can be too high.", "These states are calculated without spin–orbit coupling, which would split Bi 6p, Se 4p and Tl 6p, and could mix or swap the make-up of the band edges.", "The remaining notes are on the crystal's structure and ground state.", "A partly filled 5f shell has several states in r²SCAN, and a calculation can end in one that is up to 0.1 eV per atom above the lowest, with another gap and another ranking of the magnetic orders.", "The ground state's moments on neptunium are the spins alone, without the orbital moments that spin–orbit coupling brings. The real moments on neptunium, and their order, may be quite different, or they may vanish.", "r²SCAN puts the filled 5f levels of neptunium too high and the empty ones too low, so the real gap may be much wider than r²SCAN's.", "The ground state's band edges weren't searched for again with spin–orbit coupling, so its gap with that may be too wide. The ground state's two gaps alone don't show whether spin–orbit coupling has inverted the bands.", "With spin–orbit coupling a gap in r²SCAN+rVV10 is usually too narrow, unless the bands are inverted, so it needn't be nearer the real one than the gap without.", "r²SCAN+rVV10 can choose the wrong magnetic order, or give one to a crystal that really has none."], "caution": "The crystal's structure or ground state is in some doubt; see the notes after the results.", "structure": {"cell": {"a": 7.354, "b": 12.735, "c": 8.007, "beta": 107.86}, "sites": [["Tl", "2a", 0, 0, 0], ["Tl", "4g", 0, 0.334, 0], ["Bi", "4h", 0, 0.1664, 0.5], ["Np", "2d", 0, 0.5, 0.5], ["Se", "4i", 0.2394, 0, 0.7149], ["Se", "8j", 0.2385, 0.3338, 0.7167]], "relaxed_in": "r²SCAN+rVV10", "starting_structure": "a calculated one from the Alexandria database"}, "values": {"filled_shells": {"Tl 6s": {"electrons_per_atom": 1.9, "centre_eV": -5.06, "lower_mark_eV": -6.3, "upper_mark_eV": -1.3}, "Tl 6p": {"electrons_per_atom": 1.0, "centre_eV": null, "lower_mark_eV": null, "upper_mark_eV": -1.8}, "Bi 6s": {"electrons_per_atom": 2.0, "centre_eV": -10.81, "lower_mark_eV": -14.0, "upper_mark_eV": -4.1}, "Bi 6p": {"electrons_per_atom": 2.3, "centre_eV": null, "lower_mark_eV": null, "upper_mark_eV": -2.6}, "Np 6d": {"electrons_per_atom": 1.9, "centre_eV": null, "lower_mark_eV": null, "upper_mark_eV": -1.4}, "Np 5f": {"electrons_per_atom": 4.2, "centre_eV": -0.44, "lower_mark_eV": -1.7, "upper_mark_eV": -0.1}, "Se 4p": {"electrons_per_atom": 4.5, "centre_eV": -2.75, "lower_mark_eV": -5.1, "upper_mark_eV": -1.4}}, "shares_within_0.3_eV_of_the_valence_band_top_percent": {"Np 5f": 79, "Se 4p": 14, "Tl 6p": 2, "Bi 6p": 2, "Tl 6s": 1, "the rest": 1}, "shares_within_0.3_eV_of_the_conduction_band_bottom_percent": {"Tl 6p": 44, "Bi 6p": 25, "Se 4p": 11, "Np 5f": 4, "Tl 6s": 1, "the rest": 15}, "shares_of_the_highest_filled_state_percent": {"Np 5f": 62, "Se 4p": 26, "Tl 6s": 5, "Tl 6p": 2, "Bi 6p": 2, "the rest": 1}, "shares_of_the_lowest_empty_state_percent": {"Tl 6p": 46, "Bi 6p": 26, "Se 4p": 6, "Np 5f": 5, "the rest": 16}}, "ground_state": {"method": "r²SCAN+rVV10", "program": "our DFT code", "energy_above_hull_meV_per_atom": 3, "magnetic_order": "antiferromagnetic", "kind_of_order_is_decided_in_this_method": false}, "notes_on_the_results": {"notes": ["Part of Tl 6p lies far down, among the s bands, which pull its lower mark down to −13.3 eV, and can pull its centre too, which comes out at −4.83 eV, so neither is given as a value.", "Part of Bi 6p lies far down, among the s bands, which pull its lower mark down to −10.7 eV, and can pull its centre too, which comes out at −4.36 eV, so neither is given as a value.", "Part of Np 6d lies far down, among the s bands, which pull its lower mark down to −13.2 eV, and can pull its centre too, which comes out at −4.39 eV, so neither is given as a value.", "The remaining notes are on the crystal's structure and ground state.", "The magnetic order is undecided, since the orders that were compared may have ended in different structures or states."]}, "run_times": {"this_property": ["Our DFT code, r²SCAN+rVV10 single point with density of states (24 atoms, 48 k-points, 320-point k-mesh for the density of states, spin-polarised): 5.7 min on 16 vCPUs (Intel Xeon)."]}}